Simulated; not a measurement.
{"formula": "Sr2Cu2Al", "space_group": "C2/c", "property": "optical response and colour of a metal", "method": {"name": "r²SCAN", "program": "dft", "known_error": "In our tests on 21 metals, its reflectance near 633 nm missed the measured one by 4 percentage points in the median, but by 19 to 28 in copper, TiN and AuAl₂, and in an earlier test by 38 in VN."}, "notes": ["The spectrum is that of independent particles, without local fields or spin–orbit coupling. The free electrons' damping isn't calculated, but taken as 0.1 eV. The transitions between bands are smeared by 0.1 eV, and their lifetimes, which would smooth peaks and dips, are left out.", "A reflectance is a flat surface's at normal incidence, and the colour is that of its mirror reflection in daylight. They and ε are means over polarisations. The film is free-standing and has that mean ε, and the sunlight is AM1.5G. The sphere is far smaller than the wavelength, and a value for a range is a mean over photon energy.", "r²SCAN puts the filled d bands of Cu too high, so any transitions from them begin too low, in a true metal by some tenths of an eV.", "The lowest plasmon is taken as the first energy at which ε₁ rises through zero with an ε₂ under 2, or under 5 if that zero is sharp. The strongest peak of energy loss can lie far higher. Over 8 eV ε₁ often grazes zero, so the plasmon can be many eV wide, and another zero could have counted. Its energy hasn't been tested against measurement."], "caution": "The crystal's structure or ground state is in some doubt; see the notes after the results.", "structure": {"cell": {"a": 10.353, "b": 6.039, "c": 8.15, "beta": 102.09}, "sites": [["Sr", "8f", 0.1561, 0.1146, 0.1562], ["Cu", "8f", 0.1058, 0.393, 0.5015], ["Al", "4e", 0, 0.623, 0.25]], "relaxed_in": "r²SCAN", "starting_structure": "a calculated one from the Alexandria database"}, "values": {"unscreened_plasma_energy_of_free_electrons_eV": 3.06, "least_unscreened_plasma_energy_over_polarisations_eV": 2.32, "polarisation_of_plasmon_and_onset": "in the direction in which the crystal conducts best", "lowest_plasmon_eV": 10.04, "interband_onset_eV": null, "reflectance_percent": {"450 nm": 61, "550 nm": 67, "633 nm": 68, "650 nm": 67}, "permittivity_at_633_nm": {"ε1": -8.9, "ε2": 14}, "interband_ε2": {"0.5 eV": 76, "0.75 eV": 50, "1 eV": 30, "1.25 eV": 24, "1.5 eV": 19, "2 eV": 13, "3 eV": 4.5, "5 eV": 4.5}, "plasmonic_quality_−ε1/ε2_at_633_nm": 0.64, "colour_CIELAB": {"L*": 85, "a*": -1, "b*": 6, "C*": 6}, "sunlight_absorbed_by_an_opaque_piece_percent": 35, "daylight_through_a_10_nm_film_percent": 36, "width_of_hyperbolic_range_eV": 0.0, "absorption_of_a_small_sphere_in_water_um2_per_um3": {"400 to 700 nm": 35, "700 to 1350 nm": 4.8}, "mean_interband_ε2_from_800_to_2500_nm": 37}, "ground_state": {"method": "r²SCAN", "program": "dft", "energy_above_hull_meV_per_atom": 70, "magnetic_order": "none"}, "notes_on_the_results": {"notes": ["The free electrons' plasma energy is 3.06 eV (4.1 at 22° from c, 2.5 at 34° from a and 2.3 along b). The plasmon is given for light polarised in the direction in which the crystal conducts best. That polarisation's ε₁ first rises through zero at 3.44 eV, but with an ε₂ of 4.0 that is too damped to count as a plasmon. With such a loss a zero counts only if its width is under a fifth of its energy, and this one's width is 1.23 eV. The lowest zero that is sharp, or has little loss, is the plasmon at 10.04 eV.", "Up to 8 eV, the mean ε₂ of the transitions between bands has a local peak of 5.6 at 4.3 eV. For light polarised in the direction in which the crystal conducts best, the ε₂ of the transitions between bands is already over 1 at 0.3 eV, the lowest energy that is looked at, so no onset is given. A clear window, in which it stays under 1 just above the plasmon, is looked for only where the plasmon lies under 5 eV.", "At 633 nm, by axis, ε is −14 + 6.1i at 12° from c, −8.1 + 15i at 24° from a and −4.8 + 20i along b. Depending on the polarisation, the reflectance runs from 59 to 82%, a contrast of 23 points.", "The absorption of a small sphere of it in water has no strong, clear peak between 0.5 and 5 eV, but rises to 101 μm² per μm³ by 5 eV. The sphere's plasmon needs ε₁ near −3.5 and a small ε₂.", "From 0.39 eV to 1.57 eV, ε₁ is negative for one polarisation and positive for another, and that is the widest of several such stretches. But to count as hyperbolic it has to be larger in size than ε₂ in both, and no such range is 0.05 eV wide. Within that stretch it comes nearest at 1.12 eV, where ε is −41 + 29i at 11° from c and 6.0 + 24i along b.", "The remaining notes are on the crystal's structure and ground state.", "Another structure of this formula, one from Alexandria in space group R-3m, lies 49 meV per atom below the crystal."]}, "run_times": {"this_property": ["r²SCAN single point with independent-particle optics (10 atoms, 240 k-points, 152 bands, k·p interpolation between the k-points): 79 s on 16 vCPUs (Intel Xeon)."]}}